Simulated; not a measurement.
{"formula": "LaMgPd4", "space_group": "F-43m", "property": "electric field gradients and quadrupole couplings", "method": {"name": "r²SCAN", "program": "our DFT code", "known_error": "In our tests on 74 crystals, 83 quadrupole couplings of various elements lay typically 10% from the measured ones, and within 25% four times in five, though small ones can be far off."}, "notes": ["The gradients are for atoms at rest. Vzz is the tensor's principal value of largest size. A coupling is the size of eQVzz/h, for the isotope's tabulated quadrupole moment Q (Stone, IAEA, INDC(NDS)-0833, 2021).", "The gradient at Pd is what is left of large parts that cancel. In our repeats of gradients over 0.3 × 10²¹ V/m² that passed our other checks, our DFT code's and VASP's sizes differed by over a quarter at 3 of 36 sites of Pd and 12 of 55 of Pt."], "structure": {"cell": {"a": 7.646}, "sites": [["La", "4a", 0, 0, 0], ["Mg", "4c", 0.25, 0.25, 0.25], ["Pd", "16e", 0.6241, 0.6241, 0.6241]], "relaxed_in": "r²SCAN", "starting_structure": "a calculated one from the Alexandria database"}, "values": {"sites": {"La": {"Vzz_1e21_V_per_m2": 0.0}, "Mg": {"Vzz_1e21_V_per_m2": 0.0}, "Pd": {"Vzz_1e21_V_per_m2": -8.64, "asymmetry": 0.0, "Vzz_axis": "along ⟨111⟩", "isotope": "105Pd", "quadrupole_coupling_size_MHz": 138, "highest_NQR_line_MHz": 41.4}}}, "ground_state": {"method": "r²SCAN", "program": "our DFT code", "energy_above_hull_meV_per_atom": 86, "magnetic_order": "none"}, "notes_on_the_results": {"notes": ["Among the atoms of Pd, Vzz lies along 4 different directions.", "By Löwdin's projections, Pd's d orbitals hold 9.37 electrons, and dxy + dx²−y² − (dxz + dyz)/2 − dz² is +0.07, with z along the axis of Vzz. These counts move charge from anions to cations, so they compare only between sites with like neighbours, and to about 0.03 electron. A positive imbalance makes Vzz more positive, but uneven p orbitals, which aren't counted, often outweigh it."]}, "run_times": {"this_property": ["Our DFT code, r²SCAN single point with electric field gradients, 2 runs (6 atoms): 20 s (12×12×12 k-mesh) and 34 s (15×15×15 k-mesh) on 4 vCPUs (Intel Xeon).", "Our DFT code, r²SCAN single point (6 atoms, 9×9×9 k-mesh): 20 s on 4 vCPUs (Intel Xeon).", "Together these used 4.9 vCPU-minutes."]}}